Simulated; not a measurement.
{"formula": "Ba7Ir(BO3)6", "space_group": "R-3", "property": "band gap", "method": {"name": "HSE06, without phonons or spin–orbit coupling", "program": "dft", "known_error": "In our one test on a magnet of a 4d or 5d metal HSE06's gap was about 2 eV wider than the measured one, and in 44 magnetic insulators of 3d metals it missed by 0.7 eV on average."}, "notes": ["The least direct gap is taken within one spin.", "HSE06's band edges were sought on its k-mesh, at points where the ground state's bands lie at or near their edges, and where its own levels pointed to a narrower gap. So a place that symmetry doesn't fix is usually taken from those bands, and is only rough.", "Spin–orbit coupling, which is left out, may change this gap.", "An atomic sphere holds only a third to three quarters of a 4d or 5d ion's spin.", "Coordinates of k are in the reciprocal axes of the conventional cell.", "The remaining notes are on the crystal's structure and ground state.", "The magnetic orders were compared without spin–orbit coupling, which is strong on Ir, and can change which is lowest.", "r²SCAN can choose the wrong magnetic order, or give one to a crystal that really has none."], "caution": "Some of these results are doubtful; see the notes after them.", "structure": {"cell": {"a": 13.067, "c": 9.532}, "sites": [["Ba", "3a", 0, 0, 0], ["Ba", "18f", 0.0361, 0.4679, 0.3002], ["Ir", "3b", 0, 0, 0.5], ["B", "18f", 0.0569, 0.1887, 0.2544], ["O", "18f", 0.0084, 0.2534, 0.2052], ["O", "18f", 0.03, 0.1478, 0.3949], ["O", "18f", 0.0354, 0.8659, 0.1785]], "relaxed_in": "r²SCAN", "starting_structure": "a guess, made by putting other elements into another crystal's structure, and relaxing or resizing it with learned potentials"}, "values": {"band_gap_eV": 1.86, "gap_type": "indirect, but nearly direct", "valence_top_at": "zone-boundary point k = (0.5, 0, 0.5)", "conduction_bottom_at": "near k = (0.97, −0.87, 0.14)", "least_direct_gap_eV": 1.87, "least_direct_gap_at": "zone-boundary point k = (0.5, 0, 0.5)", "band_gap_with_spin_orbit_eV": null, "sizes_of_the_largest_moments_within_atomic_spheres_μB": {"Ir": 0.52}}, "ground_state": {"method": "r²SCAN", "program": "dft", "energy_above_hull_meV_per_atom": 2, "band_gap_eV": 0.56, "band_gap_with_spin_orbit_eV": 0.54, "magnetic_order": "ferromagnetic", "kind_of_order_is_decided_in_this_method": false}, "notes_on_the_results": {"notes": ["Both edges belong to the minority spin.", "HSE06 can hold up moments and open a false gap in a compound of a 4d or 5d metal that is really a metal, as many ruthenates and molybdates are.", "HSE06 with spin–orbit coupling isn't set up here for magnets. The change that the coupling makes in r²SCAN would leave a gap of 1.84 eV, but what it does to this partly filled shell there needn't hold in HSE06.", "The remaining notes are on the crystal's structure and ground state.", "The magnetic order is undecided, since the lowest states are too close to rank with confidence. The spins lie 8.1 Å or more apart and hardly couple, so they would be paramagnetic at all but the lowest temperatures.", "A distortion to a lower symmetry strains the crystal by up to 0.7% and shifts atoms by up to 0.06 Å, which is averaged out in the structure that is given."]}, "run_times": {"this_property": ["HSE06 single point with band energies (32 atoms, 3×3×3 k-mesh, bands at 8 k-points, spin-polarised): 2.1 min on 32 vCPUs (AMD EPYC)."]}}